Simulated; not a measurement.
{"formula": "C3H5N7O2", "space_group": "Cc", "property": "refractive index and optical absorption", "method": {"name": "r²SCAN+rVV10 by independent particles, moved to HSE06's gap, without excitons, local fields, phonons or spin–orbit coupling", "program": "dft", "known_error": "In our tests on three crystals of molecules or rare-gas atoms the refractive index was 6 to 9% too high, partly because their relaxed cells are denser than the measured ones."}, "notes": ["Local fields, which are strong in a molecule or a molecular ion, would lower the index most along its bonds, and can halve the birefringence, though they hardly changed a carbonate's.", "The onsets rest on HSE06's gap, which is too narrow in such crystals, and leave out excitons, which lower a real edge and so take back much of that error, or reverse it. In our two tests, that gap lay 0.3 and 0.4 eV above the measured edge of absorption.", "Coordinates of k are in the reciprocal axes of the conventional cell.", "The remaining notes are on the crystal's structure and ground state.", "In a crystal of molecules, the gap in r²SCAN+rVV10 was typically 35 to 45% narrower than by G₀W₀ in our tests."], "structure": {"cell": {"a": 3.542, "b": 25.042, "c": 7.291, "beta": 101.97}, "sites": [["C", "4a", 0, 0.1275, 0], ["C", "4a", 0.0697, 0.1624, 0.8545], ["C", "4a", 0.1497, 0.2328, 0.7172], ["H", "4a", 0.1668, 0.4295, 0.9575], ["H", "4a", 0.1895, 0.2733, 0.673], ["H", "4a", 0.2657, 0.4605, 0.1696], ["H", "4a", 0.3756, 0.078, 0.6087], ["H", "4a", 0.395, 0.018, 0.4992], ["O", "4a", 0.1628, 0.0429, 0.8847], ["O", "4a", 0.215, 0.1931, 0.6062], ["N", "4a", 0.0497, 0.4488, 0.0584], ["N", "4a", 0.0546, 0.074, 0.0057], ["N", "4a", 0.0564, 0.2168, 0.8713], ["N", "4a", 0.1611, 0.1456, 0.6986], ["N", "4a", 0.3742, 0.4023, 0.7531], ["N", "4a", 0.3867, 0.3577, 0.6558], ["N", "4a", 0.4743, 0.4442, 0.665]], "relaxed_in": "r²SCAN+rVV10", "starting_structure": "a measured one from the Crystallography Open Database"}, "values": {"refractive_index_at_long_wavelengths": 1.76, "electronic_permittivity": 3.09, "refractive_index_at_589_nm": 1.8, "refractive_index_at_589_nm_by_polarisation": {"at 28° from a": 1.49, "along b": 1.9, "at 16° from c": 1.96}, "birefringence_at_long_wavelengths": 0.435, "birefringence_at_589_nm": 0.475, "abbe_number": 27, "onset_of_direct_absorption_at_1_per_μm_eV": 4.45, "onset_above_band_gap_eV": 0.29, "onset_of_direct_absorption_at_10_per_μm_eV": 4.51, "direct_absorption_at_589_nm_per_μm": 0, "efficiency_of_an_ideal_solar_cell_0.5_μm_thick_by_direct_absorption_percent": 0.0}, "ground_state": {"method": "r²SCAN+rVV10", "program": "dft", "energy_above_hull_meV_per_atom": 392, "magnetic_order": "none"}, "notes_on_the_results": {"notes": ["Every transition is moved up by 0.97 eV, which makes the least direct gap 4.45 eV, as in HSE06. The band gap in HSE06 is 4.16 eV, and without phonons nothing is absorbed between the two.", "The transition across r²SCAN+rVV10's least direct gap, at the zone-boundary point k = (0.5, 0.5, −0.5), is weak: its Kane energy 2|p|²/m is 0.15 eV, as a mean over polarisations. That is summed over the 2 transitions within about 0.03 eV of the lowest. The first transition at that point whose mean Kane energy is 1 eV or more lies 1.70 eV higher. But absorption is strong just above that gap, so the transition across the least direct gap doesn't describe the edge.", "Some polarisation reaches 1 per μm at 4.45 eV, and at 4.59 eV all of them do, a spread of 0.14 eV. The first polarisation lies along b and the last at 14° from a, 90° apart.", "Up to 11 eV, the mean ε₂, smoothed by 0.1 eV, has 6 peaks, of which the lowest in energy and the most prominent are 2.2 at 4.7 eV, 4.6 at 5.7 eV, 3.5 at 7.0 eV and 1.7 at 9.8 eV."]}, "run_times": {"this_property": ["HSE06 single point with band energies (34 atoms, 36 k-points, bands at 3 k-points): 42 s on 16 vCPUs (AMD EPYC).", "r²SCAN+rVV10 single point with independent-particle optics (34 atoms, 80 k-points, 20-point k-mesh for the optics, 144 bands, k·p interpolation between the k-points): 28 s on 16 vCPUs (AMD EPYC).", "r²SCAN+rVV10 single point with independent-particle optics (34 atoms, 80 k-points, 1 k-point for the optics, 48 empty bands): 31 s on 16 vCPUs (AMD EPYC).", "Together these used 27 vCPU-minutes."]}}